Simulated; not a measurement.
{"formula": "Nb4Fe3Si5", "space_group": "Amm2", "property": "magnetic ground state among collinear orders", "method": {"name": "r²SCAN", "program": "dft", "known_error": "On metals of V to Ni other than oxides and halides in our tests, it told rightly whether a magnet has a net moment or is an antiferromagnet in 82 of 96, made strong magnets' net moments 14% too large on average, and gave moments to 13 of 22 that have no magnetic order. Its competing phases and elements may have used any of our builds. Put on one zero, their energies agreed within 0.13 meV per atom in nine of ten, but about one magnetic run in fifty ended in another state."}, "notes": ["The moments are spins alone, and a site's is that within a sphere whose radius is about 0.4 of its atom's shortest bond.", "A label such as Nb2 counts that element's sites, in the structure's order.", "r²SCAN puts the magnetic metals Cr, Fe and Co too low in energy beside many of their compounds, so one that has been made can seem unstable, most of all where that element is among its competing phases.", "Plain r²SCAN's moments in the antiferromagnetic metals that we tested were about right where the measured ones are large, but 1 to 2 μB too high where those are about 2 μB or less. Plain r²SCAN also gives moments, small or large, to many metals that have no magnetic order."], "caution": "Some of these results are doubtful; see the notes after them.", "values": {"magnetic_order": "antiferromagnetic", "kind_of_order_is_decided_in_this_method": true, "net_moment_μB_per_formula_unit": 0.0, "site_moments_μB": {"Nb2": [0.09, -0.09], "Fe1": [2.43, -2.43], "Fe2": [1.73, -1.73], "Si2": [0.04, -0.04]}, "list_of_orders": [{"order": "the ground state's order (spins opposed in all of the Fe2–Fe2 pairs at 3.75 Å and none of the Fe1–Fe2 pairs at 4.21 Å)", "energy_meV_per_magnetic_atom": -33}, {"order": "spins opposed in all of the Fe2–Fe2 pairs at 3.75 Å and half of the Fe1–Fe2 pairs at 4.21 Å", "energy_meV_per_magnetic_atom": -17.9}, {"order": "spins opposed in all of the Fe2–Fe2 pairs at 3.75 Å and all of the Fe1–Fe2 pairs at 4.21 Å", "energy_meV_per_magnetic_atom": -9.8}, {"order": "parallel spins", "energy_meV_per_magnetic_atom": 0}]}, "structure": {"cell": {"a": 7.651, "b": 4.963, "c": 8.429}, "sites": [["Nb", "4c", 0.1862, 0, 0], ["Nb", "4c", 0.3192, 0, 0.3347], ["Fe", "2a", 0, 0, 0.5027], ["Fe", "4c", 0.2539, 0, 0.6699], ["Si", "2b", 0.5, 0, 0.8368], ["Si", "4d", 0, 0.2467, 0.2536], ["Si", "4e", 0.5, 0.2466, 0.0841]], "relaxed_in": "r²SCAN", "starting_structure": "a calculated one from the Alexandria database"}, "ground_state": {"method": "r²SCAN", "program": "dft", "energy_above_hull_meV_per_atom": 46}, "notes_on_the_results": {"notes": ["By their coarse meshes of k-points, the list's energies can be several meV off.", "Spins are parallel out to 2.40 Å, and opposed in all of the Fe2–Fe2 pairs at 3.77 Å and in none at 3.89 Å. The spins form (100) layers 1.9 to 3.8 Å apart, three up and three down.", "This is the lowest state found from 18 collinear starts. The list's distances and energies, per Fe, are from rougher runs with fewer k-points, on the structure relaxed from parallel spins. With the two compared states relaxed and with the full k-points, this state lies 38 meV per Fe below parallel spins. The list leaves out further states, from −6.9 up."]}}